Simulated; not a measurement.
{"formula": "Y7C2Bi3", "space_group": "Cmmm", "property": "relaxed structure and formation energy", "method": {"name": "r²SCAN+rVV10", "program": "dft", "known_error": "On compounds with a large volume per atom in our tests, it missed measured formation enthalpies by 0.06 eV per atom and volumes by 1.7% on average. Its competing phases and elements may have used any of our builds. Put on one zero, their energies agreed within 0.13 meV per atom in nine of ten, but about one magnetic run in fifty ended in another state."}, "notes": ["A learned potential took the relaxation's first steps, and DFT finished it. No distortion of lower symmetry was looked for, except any that an order of spins or orbitals brings, so the crystal may be unstable against one.", "The values with spin–orbit coupling rest on a further run, with no atom moved and the spins started along c. All the others leave it out. In our tests on four compounds of Pb, formation energies lay 0.12 eV per atom below measured enthalpies on average without the coupling, and 0.03 below with it.", "The hull is built from a list of measured and predicted phases of these elements, in the same method. Most of those were relaxed by a learned potential and then loosely by DFT, which in a few left the potential's cell as it was.", "In our tests the cohesive energies of 22 transition metals missed by 0.4 eV per atom on average, and a compound carries its elements' errors in proportion.", "Without spin–orbit coupling, which lowers free atoms of Tl, Pb, Bi and Po, the cohesive energy is too high.", "The states at the Fermi level are averaged over about 0.1 eV.", "A label such as Y1 counts that element's sites, in the structure's order.", "Our list of phases has no other structure of this formula, so none was compared.", "r²SCAN+rVV10 can give a metal moments that are too large, or that the real one lacks, and can choose the wrong order."], "caution": "Some of these results are doubtful; see the notes after them.", "values": {"formation_energy_eV_per_atom": -0.75, "energy_above_hull_meV_per_atom": 47, "cohesive_energy_eV_per_atom": 5.21, "band_gap_eV": 0.0, "states_at_fermi_level_per_eV_per_atom": 0.57, "unenhanced_sommerfeld_coefficient_mJ_per_K2_per_mol_of_atoms": 1.34, "density_g_per_cm3": 7.15, "volume_Å3_per_atom": 24.63, "magnetic_order": "antiferromagnetic", "kind_of_order_is_decided_in_this_method": false, "net_moment_μB_per_formula_unit": 0.0, "formation_energy_with_spin_orbit_eV_per_atom": -0.727, "band_gap_with_spin_orbit_eV": 0.0, "states_at_fermi_level_with_spin_orbit_per_eV_per_atom": 0.57, "dimensions_of_bonding": 3, "is_polar": false, "nearest_neighbours_Å": {"Y–C": 2.41, "Y–Bi": 3.31}, "neighbours": {"Y1, Y3 and Y4": "2 C at 2.41 to 2.47 Å (178 to 180° apart), 8 Y at 3.42 to 3.51 Å and 4 Bi at 3.31 to 3.45 Å", "Y2": "1 C at 2.50 Å, 6 Bi (4 at 3.45 and 2 at 3.72 Å) and 6 Y (2 at 3.50, 2 at 3.51 and 2 at 3.56 Å)", "C": "6 Y at 2.41 to 2.50 Å [CY₆ octahedron]", "Bi1": "12 Y (8 at 3.44 and 4 at 3.45 Å) [cuboctahedron]", "Bi2": "10 Y at 3.31 to 3.72 Å"}, "shortest_distances_of_other_pairs_Å": {"Bi–Bi": 3.94}, "lowest_mixture_of_other_formulas": [{"formula": "Y3CBi", "space_group": "Cmmm", "share_of_atoms": 0.833, "formation_energy_eV_per_atom": -0.728, "structure_is_from": "OQMD"}, {"formula": "YBi", "space_group": "Fm-3m", "share_of_atoms": 0.167, "formation_energy_eV_per_atom": -1.141, "structure_is_from": "the Materials Project"}], "energy_above_that_mixture_meV_per_atom": 47}, "structure": {"cell": {"a": 4.899, "b": 25.014, "c": 4.823}, "sites": [["Y", "2a", 0, 0, 0], ["Y", "4i", 0, 0.1983, 0], ["Y", "4i", 0, 0.402, 0], ["Y", "4j", 0, 0.097, 0.5], ["C", "4i", 0, 0.0986, 0], ["Bi", "2c", 0.5, 0, 0.5], ["Bi", "4j", 0, 0.3116, 0.5]], "relaxed_in": "r²SCAN+rVV10", "before_relaxation": {"source": "a calculated one from the Alexandria database", "space_group": "Cmmm", "cell": {"a": 4.929, "b": 25.242, "c": 4.864}, "sites": [["Y", "2a", 0, 0, 0], ["Y", "4i", 0, 0.1948, 0], ["Y", "4i", 0, 0.4037, 0], ["Y", "4j", 0, 0.0963, 0.5], ["C", "4i", 0, 0.0996, 0], ["Bi", "2c", 0.5, 0, 0.5], ["Bi", "4j", 0, 0.3104, 0.5]]}}, "notes_on_the_results": {"notes": ["The formation energy is relative to hcp Y (ferromagnetic in r²SCAN+rVV10, unlike the real metal; the moments lower that metal by about 40 meV per Y atom), graphite and rhombohedral Bi.", "The magnetic order is undecided, since the lowest states are too close to rank with confidence."]}, "run_times": {"relaxation_and_ground_state": ["The learned potential PET-MAD, first guess at the structure, which DFT may not use (12 atoms): 18 s on 4 vCPUs (AMD EPYC).", "r²SCAN+rVV10 single point, 2 runs (12 atoms): 12 s (100 k-points, light settings) and 25 s (30 k-points, spin-polarised) on 4 vCPUs (AMD EPYC).", "r²SCAN+rVV10 single point, 19 runs: from 9 s (12 atoms, 100 k-points, spin-polarised, light settings) to 2.4 min (48 atoms, 60 k-points, spin-polarised, light settings) on 16 vCPUs (AMD EPYC), summing to 9.0 min.", "r²SCAN+rVV10 relaxation, 3 runs: from 15 s (12 atoms, 128 k-points, 7 steps) to 89 s (24 atoms, 140 k-points, spin-polarised, 4 steps) on 16 vCPUs (AMD EPYC), summing to 2.2 min.", "r²SCAN+rVV10 single point with band energies (24 atoms, 140 k-points, bands at 99 k-points, spin-polarised): 2.3 min on 16 vCPUs (AMD EPYC).", "r²SCAN+rVV10 single point with density of states (24 atoms, 30 k-points, 240-point k-mesh for the density of states, spin-polarised): 42 s on 16 vCPUs (AMD EPYC).", "r²SCAN+rVV10+SOC single point with density of states (24 atoms, 30 k-points, 240-point k-mesh for the density of states): 2.4 min on 16 vCPUs (AMD EPYC).", "Together these used 4.5 vCPU-hours."]}}